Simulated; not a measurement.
{"formula": "TiV5Ru6", "space_group": "Immm", "property": "magnetic ground state among collinear orders", "method": {"name": "r²SCAN", "program": "dft", "known_error": "On metals of V to Ni other than oxides and halides in our tests, it told rightly whether a magnet has a net moment or is an antiferromagnet in 82 of 96, made strong magnets' net moments 14% too large on average, and gave moments to 13 of 22 that have no magnetic order. Its competing phases and elements may have used any of our builds. Put on one zero, their energies agreed within 0.13 meV per atom in nine of ten, but about one magnetic run in fifty ended in another state."}, "notes": ["The moments are spins alone, and a site's is that within a sphere whose radius is about 0.4 of its atom's shortest bond.", "A label such as V1 counts that element's sites, in the structure's order.", "The polarisation is averaged over about 0.1 eV.", "Moments that are too large can reverse the polarisation's sign, as they do in iron.", "In our tests r²SCAN made most magnetic metals' net moments too large, a few by over half. A weak moment can be several times too large, and even a large one may not be real."], "caution": "Some of these results are doubtful; see the notes after them.", "structure": {"cell": {"a": 4.242, "b": 6.013, "c": 12.783}, "sites": [["Ti", "2a", 0, 0, 0], ["V", "2d", 0.5, 0, 0.5], ["V", "4i", 0, 0, 0.332], ["V", "4j", 0.5, 0, 0.1711], ["Ru", "4h", 0, 0.2497, 0.5], ["Ru", "8l", 0, 0.2499, 0.1645]], "relaxed_in": "r²SCAN", "starting_structure": "a calculated one from the Alexandria database"}, "values": {"magnetic_order": "ferromagnetic", "kind_of_order_is_decided_in_this_method": false, "net_moment_μB_per_formula_unit": 3.83, "magnetisation_T": 0.27, "site_moments_μB": {"Ti": 0.04, "V1": 0.54, "V2": 1.03, "V3": 0.87, "Ru1": -0.13, "Ru2": -0.17}, "spin_polarisation_at_fermi_level_percent": 66, "list_of_orders": [{"order": "parallel spins", "energy_meV_per_magnetic_atom": 0}, {"order": "spins opposed in none of the V2–V3 pairs at 2.95 Å, none at 3.01 Å and 1/3 of the V2–V2 pairs at 4.24 Å (0.9 μB on only 3/5 of the V)", "energy_meV_per_magnetic_atom": 27}, {"order": "spins opposed in 2/3 of the V2–V2 pairs at 4.24 Å (0.6 to 1.0 μB on only 3/5 of the V)", "energy_meV_per_magnetic_atom": 31}]}, "ground_state": {"method": "r²SCAN", "program": "dft", "energy_above_hull_meV_per_atom": 25}, "notes_on_the_results": {"notes": ["By their coarse meshes of k-points, the list's energies can be several meV off.", "The magnetic order is undecided, since the lowest states are too close to rank with confidence. One of them has opposed spins and no net moment, and the values are for another.", "This is the lowest state found from 25 collinear starts. The list's distances and energies, per V, are from rougher runs with fewer k-points, on the structure relaxed from parallel spins. With the two compared states relaxed and with the full k-points, the best other state (spins opposed in half of the V2–V3 pairs at 2.95 Å, none at 3.01 Å and 2/3 of V2–V2 at 4.24 Å) lies 3.6 meV per V higher. The list leaves out further states, from +33 up.", "The best other state, which lay at +35 meV per V in the rougher runs, has relaxed into a structure that differs from the ground state's by a strain of up to 2.7% and shifts of up to 0.13 Å. A start with parallel spins that is relaxed from there reaches no clearly lower form."]}}